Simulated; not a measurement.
{"formula": "Pt5ZnAs", "space_group": "P4/mmm", "property": "electric field gradients and quadrupole couplings", "method": {"name": "r²SCAN", "program": "dft", "known_error": "In our tests on 74 crystals, 83 quadrupole couplings of various elements lay typically 10% from the measured ones, and within 25% four times in five, though small ones can be far off."}, "notes": ["The gradients are for atoms at rest. Vzz is the tensor's principal value of largest size. A coupling is the size of eQVzz/h, for the isotope's tabulated quadrupole moment Q (Stone, IAEA, INDC(NDS)-0833, 2021). A site's number counts its element's sites in the structure's order.", "Spin–orbit coupling is left out, which can move the gradients at and beside Pt. In our tests it moved some heavy elements' by next to nothing, and Bi's in Bi₂Se₃ by over half."], "caution": "Some of these results are doubtful; see the notes after them.", "structure": {"cell": {"a": 3.924, "c": 7.121}, "sites": [["Pt", "1a", 0, 0, 0], ["Pt", "4i", 0, 0.5, 0.2762], ["Zn", "1c", 0.5, 0.5, 0], ["As", "1b", 0, 0, 0.5]], "relaxed_in": "r²SCAN", "starting_structure": "a calculated one from the Materials Project"}, "values": {"sites": {"Pt1": {"Vzz_1e21_V_per_m2": null}, "Pt2": {"Vzz_1e21_V_per_m2": null}, "Zn": {"Vzz_1e21_V_per_m2": -0.13, "asymmetry": 0.0, "isotope": "67Zn", "quadrupole_coupling_size_MHz": 0.393, "highest_NQR_line_MHz": 0.118}, "As": {"Vzz_1e21_V_per_m2": 3.01, "asymmetry": 0.0, "Vzz_axis": "along c", "isotope": "75As", "quadrupole_coupling_size_MHz": 22.6, "highest_NQR_line_MHz": 11.3}}}, "ground_state": {"method": "r²SCAN", "program": "dft", "energy_above_hull_meV_per_atom": 0, "magnetic_order": "none"}, "notes_on_the_results": {"notes": ["In 10²¹ V/m², Vzz comes out as −7.2 (asymmetry 0.00) at Pt1 and +6.2 (asymmetry 0.00) at Pt2. That isn't given as a value, since it's what is left of large parts that cancel, on which our codes have disagreed.", "By Löwdin's projections, As's p orbital along the axis of Vzz holds 1.16 electrons, and the two across it 1.21 each on average. These counts move charge from anions to cations, so they compare only between sites with like neighbours, and to about 0.03 electron. So small an imbalance says little about the gradient.", "At Zn, a coarser mesh of k-points may change the gradient by up to a quarter, or by 0.04 × 10²¹ V/m² where it is small."]}, "run_times": {"this_property": ["r²SCAN single point with electric field gradients (7 atoms, 3,584 k-points): 7 s on 16 vCPUs (AMD EPYC).", "r²SCAN single point with electric field gradients (7 atoms, 1,690 k-points): 19 s on 4 vCPUs (AMD EPYC).", "r²SCAN single point (7 atoms, 810 k-points): 14 s on 4 vCPUs (AMD EPYC).", "Together these used 4.1 vCPU-minutes."]}}